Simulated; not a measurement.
{"material": "amorphous Al₃₉Si₃₅K₂₆ oxide", "family": "silicate glasses and oxynitrides", "design": {"base": "Al", "second": "Si", "second_percent": 35, "third": "K", "third_percent": 26, "fourth": null, "fourth_percent": 0, "nitrogen": 0}, "nominal_atomic_percent": {"Al": 16.15, "K": 10.77, "O": 58.59, "Si": 14.49}, "method": "One cell of this glass, which learned potentials quenched from the melt and DFT then relaxed. One cell's values scatter about the glass's. Springs kept the hot anions from pairing. So fast a quench leaves more disorder than a real glass has, and the composition may really crystallise or unmix. VASP then calculated the cells in r²SCAN+rVV10 at one k-point, without spin. A cell counts as relaxed if no force is over 0.15 eV/Å. A learned potential proposes how the ions follow a strain or a field, and directions in which it slides are pinned. That can leave one cell's modulus a fifth too high. The moduli are Voigt's averages, an upper bound. Neighbours are counted within 1.32 times the cation's usual distance to its three nearest anions, and their means are over the cations. The mean bond length averages each kind of bond's median. The formation energy is from the elements' crystals and molecules, whose runs had their own cutoff and k-meshes, with no correction. The electrons' responses are plain r²SCAN's. The spectrum is of independent electrons on a finer mesh, with the empty bands raised by HSE06's shift. Tauc's line is fitted where α is 30,000 to 200,000 per cm, and no gap is given where it ends well below the cells' lowest transitions. The index is at 633 nm, from ε∞ in a finite field, with that spectrum's dispersion.", "check_against_measurements": {"summary": "Against measurements on dense films and bulk glasses of oxides and oxynitrides, this method's mean error, and its root-mean-square error in a change, were: density 1% low and 5% (45 cases); Young's modulus 18% low and 21% (29 cases); index 1% high and 3% (34 cases); dielectric constant κ 3% low and 37% (76 cases); Tauc gap 13% low and 23% (31 cases, and 1 with no value). Over amorphous materials of all sorts, they were 1% high and 2% for 50 bond lengths, and 1% high and 13% for 53 coordination numbers. No formation energy or thermal conductivity was compared.", "properties": {"density": {"bar": "met", "least_change_taken_as_resolved": "12%"}, "Young's modulus": {"bar": "missed, with an error in a change of 21% (23% among films), against a bar of 11% and 64% for predicting no change", "least_change_taken_as_resolved": "26%"}, "refractive index": {"bar": "missed, with an error in a change of 4.1% among films, against a bar of 3.5% and 19% for predicting no change", "least_change_taken_as_resolved": "7%"}, "dielectric constant κ": {"bar": "missed, with an error in a change of 37% (45% among films), against a bar of 15% and 90% for predicting no change", "least_change_taken_as_resolved": "45%"}, "Tauc gap": {"bar": "missed, with an error in a change of 23%, against a bar of 9% and 39% for predicting no change", "least_change_taken_as_resolved": "26%"}, "mean bond length": {"bar": "missed, with an error in a change of 2.7% among films, against a bar of 2% and 22% for predicting no change", "least_change_taken_as_resolved": "4%"}, "mean coordination number": {"bar": "missed, with an error in a change of 13% (15% among films), against a bar of 10% and 69% for predicting no change", "least_change_taken_as_resolved": "17%"}}}, "atoms_in_the_cell": {"Al": 15, "K": 11, "O": 56, "Si": 14}, "density_g_per_cm3": 2.469, "youngs_modulus_gpa": 49.025, "mean_coordination": 5.025, "mean_bond_length_angstrom": 2.21, "formation_energy_ev_per_atom": -2.968, "bulk_modulus_gpa": 33.288, "shear_modulus_gpa": 19.539, "failures": [], "structure_from_the_learned_potential": {"cubic_cell_side_angstrom": 11.339, "positions_angstrom": {"Al": [[0.769, 5.565, 11.111], [0.698, 10.695, 6.144], [4.749, 2.062, 4.561], [1.495, 2.346, 10.576], [7.831, 2.385, 4.351], [7.771, 9.025, 9.494], [7.856, 1.641, 7.216], [5.375, 0.927, 7.356], [6.848, 1.01, 10.052], [11.089, 5.108, 4.67], [3.468, 8.303, 3.011], [6.621, 6.453, 1.061], [10.713, 0.876, 8.791], [6.364, 11.071, 4.92], [5.282, 7.415, 9.817]], "K": [[9.088, 9.888, 5.832], [9.597, 8.256, 2.001], [11.202, 9.079, 9.545], [2.108, 2.068, 7.182], [3.943, 5.821, 5.558], [10.0, 4.017, 7.622], [1.297, 11.024, 2.14], [4.146, 9.132, 7.445], [4.457, 3.98, 0.375], [6.254, 10.627, 1.368], [9.195, 3.41, 1.296]], "O": [[0.153, 0.593, 4.904], [6.901, 8.014, 1.894], [8.148, 1.503, 11.123], [2.306, 4.151, 2.411], [7.868, 2.843, 6.01], [10.315, 0.042, 10.301], [1.717, 7.611, 7.704], [0.263, 2.355, 2.751], [0.271, 8.926, 5.918], [6.947, 0.184, 6.549], [8.758, 6.148, 9.147], [9.326, 1.487, 8.005], [0.724, 3.798, 0.296], [3.011, 10.783, 10.769], [8.203, 5.83, 0.531], [5.286, 0.935, 10.841], [7.427, 3.576, 3.153], [4.613, 2.037, 6.297], [0.261, 5.54, 3.06], [4.811, 10.574, 5.464], [3.51, 0.94, 3.96], [5.071, 8.066, 3.754], [0.784, 6.17, 5.657], [2.403, 10.958, 6.103], [4.351, 0.121, 8.518], [2.812, 9.672, 3.89], [7.033, 9.881, 3.865], [5.629, 6.258, 11.017], [1.734, 6.287, 0.991], [9.378, 1.743, 3.91], [8.894, 8.739, 8.146], [4.794, 8.893, 10.669], [9.386, 5.476, 4.811], [6.573, 1.728, 8.481], [6.364, 1.295, 4.125], [3.138, 8.937, 1.382], [4.851, 3.681, 3.943], [10.588, 6.355, 11.018], [3.956, 6.817, 8.775], [7.687, 10.7, 10.099], [1.973, 1.841, 0.896], [1.617, 5.716, 9.595], [3.057, 1.99, 9.855], [6.458, 8.167, 8.821], [8.672, 8.179, 10.771], [5.843, 5.431, 2.239], [7.994, 6.591, 6.713], [7.825, 7.565, 4.299], [2.722, 6.737, 3.344], [2.275, 8.278, 10.199], [0.147, 11.096, 7.716], [10.532, 6.952, 7.445], [6.606, 5.392, 4.832], [11.256, 3.364, 5.108], [9.062, 10.675, 1.214], [0.376, 2.225, 9.297]], "Si": [[6.63, 8.341, 3.458], [1.767, 5.76, 2.499], [3.351, 10.886, 4.803], [3.312, 9.185, 11.143], [0.501, 7.454, 6.591], [7.995, 6.174, 5.147], [10.926, 1.991, 4.264], [8.971, 7.149, 7.864], [1.321, 3.048, 1.74], [9.026, 6.595, 10.717], [8.957, 0.047, 11.169], [3.915, 0.613, 10.01], [6.168, 4.513, 3.498], [2.4, 7.03, 9.097]]}}, "structure_relaxed_by_dft": {"cubic_cell_side_angstrom": 11.263, "positions_angstrom": {"Al": [[0.804, 5.501, 11.026], [0.681, 10.589, 6.119], [4.661, 2.071, 4.527], [1.481, 2.31, 10.486], [7.744, 2.395, 4.307], [7.743, 9.009, 9.42], [7.787, 1.68, 7.175], [5.321, 0.951, 7.323], [6.816, 1.047, 10.008], [11.01, 5.039, 4.613], [3.426, 8.235, 3.015], [6.592, 6.431, 1.05], [10.63, 0.878, 8.744], [6.31, 11.022, 4.882], [5.29, 7.358, 9.718]], "K": [[9.041, 9.864, 5.724], [9.565, 8.194, 2.046], [11.154, 9.03, 9.481], [2.042, 2.122, 7.064], [3.886, 5.712, 5.641], [10.004, 4.016, 7.631], [1.154, 10.875, 2.059], [4.162, 9.033, 7.334], [4.417, 3.984, 0.298], [6.202, 10.603, 1.389], [9.187, 3.447, 1.322]], "O": [[0.121, 0.533, 4.871], [6.847, 7.996, 1.865], [8.106, 1.535, 11.099], [2.31, 4.054, 2.429], [7.789, 2.871, 5.96], [10.286, 0.079, 10.284], [1.732, 7.537, 7.627], [0.24, 2.279, 2.721], [0.265, 8.833, 5.859], [6.879, 0.219, 6.509], [8.695, 6.117, 9.112], [9.236, 1.497, 7.984], [0.734, 3.743, 0.294], [2.977, 10.687, 10.691], [8.204, 5.833, 0.593], [5.249, 0.937, 10.786], [7.344, 3.582, 3.105], [4.548, 2.051, 6.263], [0.259, 5.467, 2.998], [4.755, 10.517, 5.376], [3.4, 0.973, 3.94], [5.032, 8.034, 3.749], [0.785, 6.075, 5.611], [2.376, 10.884, 6.098], [4.345, 0.076, 8.464], [2.73, 9.607, 3.86], [7.007, 9.837, 3.846], [5.682, 6.187, 10.882], [1.827, 6.17, 0.966], [9.276, 1.711, 3.89], [8.868, 8.711, 8.076], [4.779, 8.802, 10.607], [9.315, 5.417, 4.756], [6.509, 1.767, 8.442], [6.277, 1.316, 4.08], [3.093, 8.847, 1.382], [4.765, 3.685, 3.91], [10.573, 6.338, 10.941], [3.967, 6.746, 8.691], [7.664, 10.668, 10.053], [1.957, 1.764, 0.87], [1.639, 5.617, 9.498], [3.035, 1.968, 9.754], [6.434, 8.159, 8.72], [8.648, 8.166, 10.699], [5.755, 5.445, 2.211], [7.934, 6.543, 6.675], [7.786, 7.516, 4.257], [2.708, 6.658, 3.359], [2.262, 8.178, 10.128], [0.108, 11.0, 7.678], [10.471, 6.87, 7.408], [6.527, 5.371, 4.808], [11.188, 3.307, 5.072], [9.029, 10.623, 1.27], [0.368, 2.239, 9.199]], "Si": [[6.587, 8.304, 3.434], [1.793, 5.668, 2.487], [3.277, 10.827, 4.763], [3.291, 9.095, 11.07], [0.503, 7.368, 6.536], [7.932, 6.127, 5.111], [10.832, 1.935, 4.233], [8.912, 7.112, 7.82], [1.323, 2.968, 1.734], [9.002, 6.58, 10.67], [8.919, 0.079, 11.147], [3.889, 0.592, 9.943], [6.079, 4.514, 3.461], [2.41, 6.948, 9.016]]}}, "run_times": ["melt and quench on the learned potential PET-MAD-S 1.6 (with VASP's single points, to correct its pressure), 6 runs (96 to 104 atoms): 4,627 to 6,455 s each on 4 vCPUs (AMD EPYC, Intel Xeon).", "r²SCAN+rVV10 relaxation in VASP, 6 runs (96 to 104 atoms): 441 to 1,113 s each on 16 vCPUs (AMD EPYC, Intel Xeon).", "r²SCAN response to a field in VASP, 4 runs (96 to 104 atoms): 1,711 to 2,375 s each on 16 vCPUs (AMD EPYC).", "r²SCAN+rVV10 force constants in VASP, 4 runs (96 to 104 atoms): 775 to 1,136 s each on 16 vCPUs (AMD EPYC).", "r²SCAN+rVV10 elastic constants in VASP, 6 runs (96 to 104 atoms): 822 to 3,517 s each on 16 vCPUs (AMD EPYC, Intel Xeon).", "HSE06 levels in VASP, 4 runs (96 to 104 atoms): 145 to 254 s each on 16 vCPUs (AMD EPYC, Intel Xeon).", "r²SCAN optical spectrum in VASP, 4 runs (96 to 104 atoms): 697 to 856 s each on 16 vCPUs (AMD EPYC)."]}